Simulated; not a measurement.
{"formula": "SnSeS", "space_group": "P3m1", "property": "point defect", "of": {"defect": "interstitial H"}, "method": {"name": "HSE06 supercell at one k-point, with the atoms held where r²SCAN+rVV10 left them after a search in PBEsol, and corrected for its size", "program": "VASP 6.6.1, with our DFT code for the band gap and the permittivities, and pydefect 0.10.1 for the correction"}, "notes": ["Charges from +1 to −1 were calculated, in a supercell of 54 atoms whose images lie 11.2 Å apart. There, at one mean-value k-point, away from Γ, VASP relaxed eleven defect structures with PBEsol, and then, with r²SCAN+rVV10, the best at each charge that the defect held. A relaxation stops, often at its first step in the second functional, once it is predicted to gain under 4 meV more in the first or 8 meV in the second, and that gain is counted. One that runs out of steps may have up to 50 meV left. The size correction (after Kumagai and Oba) uses a static permittivity of 6.7 to 19.0 by axis.", "Only its likeliest places were calculated, so a lower one may have been missed. Only the nearest neighbours are listed, so longer bonds may be left out.", "A shallow level's depth isn't the hybrid's own, since the model takes its mass and permittivity from the study in r²SCAN.", "The remaining notes are on the crystal's structure and ground state.", "The gap in r²SCAN+rVV10 is typically 20 to 30% too narrow, by our tests.", "With spin–orbit coupling a gap in r²SCAN+rVV10 is usually too narrow, so it needn't be nearer the real one than the gap without."], "values": {"host_band_gap_eV": 1.62, "stable_charges": [1, 0], "further_charges_may_be_stable": true, "transition_levels": [{"charges": "+1/0", "above_valence_band_eV": 1.6, "below_conduction_band_eV": 0.03, "kind": "shallow donor"}]}, "structure": {"cell": {"a": 3.744, "c": 6.097}, "sites": [["Sn", "1a", 0, 0, 0], ["Se", "1b", "1/3", "2/3", 0.2611], ["S", "1c", "2/3", "1/3", 0.7624]], "relaxed_in": "r²SCAN+rVV10", "starting_structure": "a calculated one from the Materials Project"}, "ground_state": {"method": "r²SCAN+rVV10", "program": "our DFT code", "energy_above_hull_meV_per_atom": 14, "magnetic_order": "none"}, "notes_on_the_results": {"notes": ["VASP then ran HSE06 on three of the defect's structures and on the perfect cell, with the atoms held. Those are the states that were stable in r²SCAN or might become so, and the hybrid hasn't tested any other charge. The valence-band top is the perfect cell's highest level, moved by r²SCAN's step from its k-point to the true top, and the gap of 1.6 eV is HSE06's by our DFT code. These values leave out spin–orbit coupling, which narrows the ground state's gap by 0.12 eV.", "As the Fermi level rises through the gap, the defect's charge goes from +1 to 0. (+1/0) is shallow: no deeper state of its electron was found, and a hydrogen-like model with a calculated band mass of 0.38 free-electron masses binds it by roughly 0.029 eV. No negative state was found to be stable in the gap (but no starting structure put a second electron into the first one's distortion).", "Counting from the valence-band top, the study from r²SCAN+rVV10's energies, in the same gap, has (+1/0) at 1.43 eV. That study's energy at a charge of 0 isn't plain r²SCAN's, whose self-interaction tends to spread a carrier. The trapped electron's energy is taken from its orbital, as calculated in the same structure without that carrier. Not all of that study's levels are settled.", "At a charge of +1, it has 1 S at 1.38 Å.", "The remaining notes are on the crystal's structure and ground state.", "Another structure of this formula, one from OQMD in space group Pmn2_1, lies 9 meV per atom below the crystal."], "on_the_method": {"known_error": "This sort of defect wasn't checked systematically, but donors' levels deeper than 0.1 eV were 0.3 eV from measured ones on average, and anion vacancies' 0.5 eV."}}, "run_times": {"this_property": ["Our DFT code, r²SCAN single point, 2 runs (3 atoms): 6 s (144 k-points) and 11 s (600 k-points) on 4 vCPUs (AMD EPYC).", "Our DFT code, r²SCAN single point with band energies, 3 runs (3 atoms, 144 k-points): from 6 s (bands at 35 k-points) to 8 s (bands at 127 k-points) on 4 vCPUs (AMD EPYC), summing to 20 s.", "Our DFT code, HSE06 single point with band energies (3 atoms, 243 k-points, bands at 5 k-points): 41 s on 16 vCPUs (Intel Xeon).", "Our DFT code, r²SCAN single point with band energies (3 atoms, 288 k-points, bands at 4 k-points): 4 s on 4 vCPUs (Intel Xeon).", "Our DFT code, r²SCAN DFPT Γ-point phonons, permittivity and Born charges with their ground state (3 atoms, 243 k-points, further k-points of its own for the field's response): 44 s on 4 vCPUs (Intel Xeon).", "pydefect, finite-size charge corrections, 17 runs: 2 to 3 s each on 4 vCPUs, summing to 39 s.", "Its runs, timed or not, include those on the perfect crystal, and the semilocal search for the defect's structures."]}}